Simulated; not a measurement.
{"formula": "La2Fe", "space_group": "Pnma", "property": "electric field gradients and quadrupole couplings", "method": {"name": "r²SCAN", "program": "dft", "known_error": "In our tests on 74 crystals, none a known magnet or with a U, 83 quadrupole couplings lay typically 10% from the measured ones, but small ones can be far off, and in four salts with nearly degenerate d orbitals Fe's Mössbauer splittings were mostly 1.6 to 3 times too large."}, "notes": ["The gradients are for atoms at rest. Vzz is the tensor's principal value of largest size. A coupling is the size of eQVzz/h, for the isotope's tabulated quadrupole moment Q (Stone, IAEA, INDC(NDS)-0833, 2021). A site's number counts its element's sites in the structure's order.", "The gradients are those of the magnetic state, whose order, uneven filling of the orbitals or slight distortion can give a site a gradient or an asymmetry that the structure's symmetry forbids. Where it makes a site's atoms differ, the largest is given. An NQR line leaves out the hyperfine field of that order, which would split it.", "The remaining notes are on the crystal's structure and ground state.", "r²SCAN puts the magnetic metals Cr, Fe and Co too low in energy beside many of their compounds, so one that has been made can seem unstable, most of all where that element is among its competing phases.", "r²SCAN can give a metal moments that are too large, or that the real one lacks, and can choose the wrong order."], "caution": "Some of these results are doubtful; see the notes after them.", "values": {"sites": {"La1": {"Vzz_1e21_V_per_m2": 11.4, "asymmetry": 0.64, "Vzz_axis": "towards a neighbouring Fe", "isotope": "139La", "quadrupole_coupling_size_MHz": 56.6, "highest_NQR_line_MHz": 11.6}, "La2": {"Vzz_1e21_V_per_m2": 4.71, "asymmetry": 0.58, "Vzz_axis": "at 51° to its shortest bond (to Fe)", "isotope": "139La", "quadrupole_coupling_size_MHz": 23.4, "highest_NQR_line_MHz": 4.84}, "Fe": {"Vzz_1e21_V_per_m2": -5.9, "asymmetry": 0.79}}}, "structure": {"cell": {"a": 7.543, "b": 5.175, "c": 8.672}, "sites": [["La", "4c", 0.0289, 0.25, 0.1644], ["La", "4c", 0.1317, 0.25, 0.6026], ["Fe", "4c", 0.2556, 0.25, 0.9088]], "relaxed_in": "r²SCAN", "starting_structure": "a calculated one from the Alexandria database"}, "ground_state": {"method": "r²SCAN", "program": "dft", "energy_above_hull_meV_per_atom": 205, "magnetic_order": "antiferromagnetic"}, "notes_on_the_results": {"notes": ["At Fe, a coarser mesh of k-points may change the gradient by up to a quarter, or by 0.04 × 10²¹ V/m² where it is small."]}, "run_times": {"this_property": ["r²SCAN single point with electric field gradients, 2 runs (12 atoms, spin-polarised): 2.0 min (280 k-points) and 6.6 min (540 k-points) on 16 vCPUs (Intel Xeon)."]}}